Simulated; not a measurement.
{"material": "amorphous SiO₂/largely crystalline HfO₂ with an oxide layer of W, at 10.9×10¹⁴ cations/cm²", "family": "thinner and thicker dipole layers between amorphous silica and largely crystalline hafnia", "design": {"dopant": "W", "codopant": null, "share": 50, "cations": 12}, "added_cations_1e14_per_cm2": {"W": 10.88}, "method": "Learned potentials made this structure. NEP89 quenched the two films, and PET-MAD relaxed them, and then, with every mass set to 25 u, melted the middle of the stack at 5000 K, held it at 3200 K for 4.5 ps, cooled it to 1400 K in 9 ps and then to 100 K, and relaxed it. r²SCAN at 500 eV (PAW, Γ point, dipole correction) then relaxed it for up to 12 steps, towards 0.12 eV/Å. Atoms tagged 0 stayed where the potentials put them, and those tagged 2 moved as one body. The undoped stacks' and crystalline oxides' values were calculated beforehand in the DFT code, with the same PAW files. A threshold shift is the vacuum step of a blank, which is the same stack with a layer of HfO₂, less this stack's. Each film's order is measured by the strongest Bragg peak of its outermost 12 cations, which is 1 in a perfect crystal. With only that many atoms, even a glass has a sizeable peak by chance. They are mostly atoms that are held during the melt, so either film can be less ordered nearer the layer. A cell counts only if a chain of bonds to oxygen joins the silica to the hafnia. By our own rule, a bond is within 1.25 times the sum of two covalent radii, or 3.1 Å for Ag, Cd, Hg, Tl, Pb, Bi and Po. This test wasn't applied to the blank's cells, or to those of the check against measurements. The blank's layer has as many cations as this one. What HSE06 adds to the blank is taken from a blank with eight.", "check_against_measurements": "At this dose the method failed its check. With La, Al and Y, mean shifts from the blank were 0.37 V off, where predicting no shift gives 0.29, though the three came out in the measured order. From the stack with no layer, which wasn't the check's zero, they were 0.20 V off. The measured values were interpolated or scaled from other doses, and the other elements and quantities are unchecked at this one. No measured shift was compared for W.", "limits": "There is no silicon channel, gate metal or fixed charge, and the layer was put at the interface by hand. The potentials have no explicit long-range electrostatics. PET-MAD's energies favour large dipoles more than r²SCAN's do, so it probably exaggerates differences between layers. The slab's free faces can set its gap. The melt's height is fixed by an assumed volume for each oxide, which the added thickness mostly repeats.", "zero_of_the_shifts": "The blank only adds HfO₂ to HfO₂, which should shift nothing, yet its vacuum step lies 0.41 ± 0.05 V from that of the stack with no layer, for an unknown cause. So the zero of these shifts is unsure by about that much, and those from the blank were mostly more negative than the measured ones. This layer's mean shift is negative from the blank and positive from the stack with no layer, so the calculation doesn't show which way it moves a threshold.", "threshold_shift_of_all_cells_V": {"mean": -0.392, "standard_error": 0.086, "cells": 108, "mean_from_the_stack_with_no_layer": 0.01}, "r2SCAN": {"vacuum_step_hafnia_less_silica_eV": -0.451, "slab_gap_eV": 2.285, "highest_filled_state_shares": {"Si": 0.0, "O": 0.95, "Hf": 0.05, "W": 0.0}, "lowest_empty_state_shares": {"Si": 0.01, "O": 0.4, "Hf": 0.01, "W": 0.58}, "threshold_shift_V": -1.212, "largest_force_left_eV_per_angstrom": 0.177, "dopants": {"W": {"effective_coordination_number": 4.56, "oxygen_bond_angstrom": 1.837, "share_of_its_oxygens_on_Si": 0.24, "share_of_its_oxygens_on_Hf": 0.35}}, "strongest_Bragg_peak_of_the_outermost": {"Hf": 1.0, "Si": 0.6}, "fewest_bonds_to_cut_to_part_the_films": 4, "Si_O_Si_bridges": 42, "oxygens_on_one_Si": 12, "O_O_bonds": 0}, "structure_from_the_learned_potentials": {"cell_angstrom": [10.5, 10.5, 33.0], "elements": "Si O O Si O O O O O O O O O O Si O O O O Si O Si O Si O O O Si O O Si O Si Si O O O O O Si O O Si Si Si Si Si O O O O O O Si Si O O O Si Si Si Si O O O O O O Si Si O O O O O Hf O O Hf Hf O O O Hf Hf O Hf O Hf O O Hf O O O O O O O O O O Hf Hf O Hf O Hf Hf Hf O O Hf O O O O O O O O Hf O O O O O O Hf O O Hf O Hf Hf O Hf O Hf Hf Hf O O O W O O O W O O O O W O O O W O O W O W O O W O O O O W O O O O O O O O W O O O W O W W O O O O O", "tags": "011000001100101101111111010100100110011011101011111001101100001100000110122221121212221222111222221221211121111121112211121121211222111122212122111111111111111111111111111111111111111111111111", "positions_angstrom": [[5.218, 5.362, 8.092], [1.173, 6.092, 11.849], [6.324, 2.468, 10.349], [4.324, 3.213, 6.203], [1.137, 1.319, 6.018], [6.629, 0.207, 6.221], [0.399, 10.289, 8.173], [4.559, 6.758, 7.532], [2.0, 4.407, 10.029], [9.144, 3.941, 17.924], [2.836, 3.386, 5.561], [2.194, 7.564, 6.748], [0.802, 8.065, 9.989], [7.838, 1.337, 8.338], [2.323, 2.951, 9.382], [9.964, 5.04, 10.277], [4.456, 1.588, 6.331], [9.317, 9.658, 10.021], [0.555, 5.22, 16.101], [7.639, 5.716, 13.651], [5.315, 4.987, 9.739], [4.785, 9.438, 9.416], [4.533, 3.379, 12.035], [5.026, 3.424, 10.478], [0.028, 6.51, 5.6], [0.131, 0.651, 11.997], [10.154, 7.907, 7.754], [1.102, 7.684, 11.533], [5.563, 3.87, 5.326], [4.366, 4.037, 7.625], [1.167, 1.865, 11.748], [4.326, 9.26, 6.38], [7.028, 4.199, 6.028], [8.873, 5.157, 9.111], [2.515, 8.31, 11.908], [3.38, 8.829, 8.744], [7.637, 2.713, 6.237], [5.936, 8.261, 9.482], [3.881, 2.658, 9.64], [1.472, 2.885, 6.297], [7.882, 6.385, 9.528], [8.083, 0.022, 12.204], [7.971, 10.473, 13.805], [0.607, 7.782, 6.43], [0.812, 4.722, 11.09], [0.201, 0.11, 6.551], [9.26, 0.33, 11.159], [4.078, 0.695, 14.645], [8.98, 9.357, 14.394], [6.471, 9.995, 14.205], [10.242, 10.081, 20.204], [1.792, 2.91, 7.889], [9.182, 0.542, 6.24], [9.776, 8.048, 13.9], [7.749, 2.327, 9.597], [9.522, 5.233, 7.65], [8.904, 1.791, 10.561], [1.513, 1.8, 10.173], [10.381, 8.952, 8.986], [7.81, 1.194, 6.736], [5.103, 0.162, 6.773], [3.623, 8.076, 7.319], [8.049, 3.799, 9.105], [3.217, 3.365, 14.584], [5.194, 0.178, 8.38], [0.514, 9.245, 5.716], [6.644, 5.122, 7.323], [0.252, 3.848, 5.824], [9.777, 5.136, 6.062], [4.079, 8.527, 12.038], [7.127, 5.594, 12.085], [8.309, 4.967, 5.341], [6.869, 2.761, 20.558], [5.384, 8.58, 25.849], [5.386, 5.861, 25.664], [1.888, 7.116, 27.246], [1.887, 5.862, 25.664], [5.289, 5.955, 17.936], [8.955, 6.359, 23.713], [5.382, 1.86, 27.238], [7.405, 9.835, 24.0], [3.633, 0.567, 27.602], [3.662, 5.294, 20.351], [7.134, 9.698, 26.135], [0.135, 4.453, 26.152], [1.882, 3.335, 25.856], [6.86, 8.948, 22.286], [7.131, 3.008, 27.672], [8.881, 1.86, 27.24], [8.884, 3.339, 25.859], [9.42, 3.379, 20.668], [0.179, 3.416, 22.398], [6.003, 5.118, 21.638], [7.133, 8.262, 27.668], [1.878, 0.612, 25.651], [8.888, 5.867, 25.67], [8.881, 0.613, 25.651], [1.886, 8.582, 25.848], [7.735, 0.294, 21.756], [0.132, 3.007, 27.674], [5.383, 0.61, 25.65], [0.235, 1.74, 18.751], [3.634, 4.45, 26.145], [1.761, 0.65, 23.508], [0.248, 4.692, 24.062], [5.38, 6.078, 23.458], [3.636, 8.264, 27.667], [1.772, 6.269, 23.537], [5.477, 6.259, 19.973], [7.559, 3.86, 22.188], [2.229, 10.378, 21.622], [3.78, 4.684, 23.46], [5.385, 7.114, 27.247], [7.161, 7.295, 23.502], [3.32, 9.895, 23.9], [4.334, 2.115, 21.2], [7.131, 0.566, 27.607], [3.638, 5.819, 27.619], [6.367, 2.166, 22.978], [0.102, 1.247, 22.148], [1.548, 2.693, 20.704], [3.635, 9.699, 26.131], [7.066, 4.757, 23.998], [5.98, 4.21, 15.892], [7.135, 5.819, 27.625], [8.292, 8.159, 21.095], [8.885, 8.585, 25.857], [0.076, 10.155, 24.038], [8.895, 0.675, 23.454], [5.385, 3.334, 25.853], [0.142, 5.82, 27.628], [1.881, 1.86, 27.239], [0.127, 7.337, 23.718], [3.181, 3.685, 21.74], [3.547, 8.754, 22.258], [8.924, 2.677, 23.261], [0.136, 9.701, 26.133], [0.13, 0.566, 27.608], [8.887, 7.117, 27.253], [1.865, 6.392, 20.086], [7.134, 4.453, 26.15], [3.64, 7.263, 23.776], [3.632, 3.008, 27.668], [0.139, 8.263, 27.666], [6.665, 7.017, 10.844], [10.437, 7.181, 19.867], [7.555, 8.136, 11.713], [6.455, 0.552, 19.508], [2.536, 8.992, 17.999], [9.479, 6.909, 17.533], [3.021, 8.037, 19.589], [3.71, 5.808, 15.574], [8.254, 1.47, 14.361], [5.321, 5.925, 16.084], [4.314, 8.782, 13.619], [8.025, 8.922, 18.418], [2.525, 1.563, 12.595], [6.112, 9.701, 18.458], [5.4, 7.923, 15.954], [0.411, 7.75, 15.042], [1.006, 0.718, 20.319], [2.071, 6.956, 17.702], [8.717, 7.55, 19.434], [5.823, 2.361, 14.073], [4.487, 9.751, 10.998], [4.952, 9.543, 15.208], [2.153, 0.05, 19.04], [3.32, 9.289, 16.334], [8.892, 6.717, 13.764], [5.899, 8.175, 19.484], [6.031, 1.408, 21.407], [8.149, 4.298, 14.326], [1.028, 4.813, 19.02], [4.344, 9.841, 18.47], [2.042, 7.476, 21.834], [4.939, 7.205, 11.627], [0.859, 9.067, 17.46], [6.411, 6.265, 14.514], [1.502, 5.026, 21.821], [7.228, 2.874, 15.151], [2.042, 2.622, 23.186], [7.623, 6.144, 19.489], [6.049, 10.246, 16.674], [0.516, 6.823, 16.643], [0.666, 3.404, 12.052], [10.295, 3.48, 19.081], [3.976, 2.268, 13.572], [10.481, 8.345, 12.486], [5.216, 7.518, 21.822], [7.451, 2.282, 16.726], [9.064, 5.191, 22.156], [5.219, 10.107, 21.801]]}, "structure_after_r2SCAN": {"cell_angstrom": [10.5, 10.5, 33.0], "elements": "Si O O Si O O O O O O O O O O Si O O O O Si O Si O Si O O O Si O O Si O Si Si O O O O O Si O O Si Si Si Si Si O O O O O O Si Si O O O Si Si Si Si O O O O O O Si Si O O O O O Hf O O Hf Hf O O O Hf Hf O Hf O Hf O O Hf O O O O O O O O O O Hf Hf O Hf O Hf Hf Hf O O Hf O O O O O O O O Hf O O O O O O Hf O O Hf O Hf Hf O Hf O Hf Hf Hf O O O W O O O W O O O O W O O O W O O W O W O O W O O O O W O O O O O O O O W O O O W O W W O O O O O", "tags": "011000001100101101111111010100100110011011101011111001101100001100000110122221121212221222111222221221211121111121112211121121211222111122212122111111111111111111111111111111111111111111111111", "positions_angstrom": [[5.218, 5.362, 8.092], [1.062, 6.142, 11.887], [6.311, 2.491, 10.314], [4.324, 3.213, 6.203], [1.137, 1.319, 6.018], [6.629, 0.207, 6.221], [0.399, 10.289, 8.173], [4.559, 6.758, 7.532], [1.942, 4.472, 10.024], [8.727, 5.12, 17.77], [2.836, 3.386, 5.561], [2.194, 7.564, 6.748], [0.779, 8.059, 9.99], [7.838, 1.337, 8.338], [2.287, 3.009, 9.394], [9.907, 5.09, 10.263], [4.456, 1.588, 6.331], [9.36, 9.732, 10.021], [0.512, 6.04, 16.388], [7.803, 6.02, 13.743], [5.306, 5.022, 9.726], [4.765, 9.471, 9.42], [4.586, 3.583, 11.997], [5.032, 3.484, 10.441], [0.028, 6.51, 5.6], [0.115, 0.758, 12.024], [10.154, 7.907, 7.754], [1.132, 7.718, 11.531], [5.563, 3.87, 5.326], [4.366, 4.037, 7.625], [1.141, 1.979, 11.761], [4.326, 9.26, 6.38], [7.028, 4.199, 6.028], [8.83, 5.196, 9.093], [2.638, 8.156, 11.748], [3.38, 8.829, 8.744], [7.637, 2.713, 6.237], [5.939, 8.324, 9.538], [3.842, 2.714, 9.672], [1.472, 2.885, 6.297], [7.856, 6.438, 9.51], [8.03, 0.255, 12.091], [7.877, 10.732, 13.69], [0.607, 7.782, 6.43], [0.745, 4.788, 11.084], [0.201, 0.11, 6.551], [9.289, 0.449, 11.111], [4.026, 1.074, 14.559], [8.935, 9.652, 14.259], [6.376, 10.22, 13.99], [9.999, 11.644, 19.98], [1.792, 2.91, 7.889], [9.182, 0.542, 6.24], [9.87, 8.393, 13.905], [7.744, 2.37, 9.566], [9.522, 5.233, 7.65], [8.977, 1.903, 10.47], [1.453, 1.878, 10.179], [10.381, 8.952, 8.986], [7.81, 1.194, 6.736], [5.103, 0.162, 6.773], [3.623, 8.076, 7.319], [7.989, 3.851, 9.074], [3.064, 3.72, 14.472], [5.194, 0.178, 8.38], [0.514, 9.245, 5.716], [6.644, 5.122, 7.323], [0.252, 3.848, 5.824], [9.777, 5.136, 6.062], [4.102, 8.668, 12.058], [7.286, 5.843, 12.187], [8.309, 4.967, 5.341], [6.696, 4.091, 20.31], [5.233, 9.98, 25.656], [5.234, 7.261, 25.472], [1.736, 8.515, 27.053], [1.735, 7.262, 25.472], [5.381, 6.623, 17.962], [8.786, 7.662, 23.503], [5.231, 3.26, 27.045], [7.251, 11.217, 23.824], [3.481, 1.967, 27.41], [3.486, 6.628, 20.198], [6.982, 11.098, 25.942], [-0.017, 5.852, 25.959], [1.73, 4.735, 25.663], [6.705, 10.314, 22.142], [6.979, 4.407, 27.479], [8.73, 3.26, 27.048], [8.732, 4.738, 25.666], [9.213, 4.578, 20.477], [0.022, 4.768, 22.197], [5.785, 6.367, 21.512], [6.982, 9.662, 27.476], [1.726, 2.011, 25.458], [8.736, 7.266, 25.478], [8.729, 2.013, 25.459], [1.734, 9.982, 25.655], [7.571, 1.654, 21.572], [-0.02, 4.406, 27.481], [5.231, 2.009, 25.458], [0.197, 3.166, 18.468], [3.482, 5.85, 25.952], [1.614, 2.001, 23.317], [0.071, 6.061, 23.862], [5.232, 7.447, 23.288], [3.484, 9.663, 27.474], [1.601, 7.639, 23.388], [5.349, 7.441, 19.837], [7.401, 5.156, 21.993], [2.048, 11.723, 21.404], [3.629, 6.034, 23.338], [5.233, 8.514, 27.054], [7.0, 8.648, 23.331], [3.171, 11.253, 23.671], [4.168, 3.44, 20.985], [6.979, 1.965, 27.414], [3.486, 7.218, 27.427], [6.183, 3.49, 22.736], [-0.016, 2.623, 21.983], [1.384, 4.061, 20.51], [3.483, 11.098, 25.938], [6.958, 6.114, 23.796], [6.142, 4.606, 16.092], [6.984, 7.218, 27.432], [8.163, 9.557, 20.976], [8.734, 9.984, 25.664], [-0.071, 11.51, 23.845], [8.756, 2.031, 23.272], [5.233, 4.734, 25.66], [-0.009, 7.219, 27.435], [1.729, 3.26, 27.046], [-0.065, 8.673, 23.54], [3.067, 5.02, 21.626], [3.397, 10.103, 22.027], [8.771, 4.024, 23.085], [-0.016, 11.1, 25.94], [-0.022, 1.965, 27.415], [8.736, 8.517, 27.06], [1.692, 7.718, 20.029], [6.982, 5.852, 25.957], [3.52, 8.626, 23.554], [3.48, 4.408, 27.476], [-0.013, 9.663, 27.474], [6.796, 7.194, 10.899], [10.374, 8.734, 19.75], [7.821, 8.319, 11.595], [6.306, 1.766, 19.297], [2.463, 10.206, 17.938], [9.362, 8.031, 17.49], [2.894, 9.446, 19.593], [3.869, 6.116, 15.639], [8.082, 1.724, 14.3], [5.468, 6.307, 16.151], [4.077, 9.122, 13.61], [7.886, 10.18, 18.31], [2.537, 1.805, 12.557], [5.912, 10.913, 18.227], [5.426, 8.345, 15.857], [0.485, 8.379, 15.104], [0.884, 2.126, 20.112], [2.016, 8.077, 17.843], [8.619, 8.892, 19.343], [5.723, 2.872, 14.258], [4.447, 9.86, 10.973], [4.895, 9.885, 15.115], [1.952, 1.313, 18.841], [3.414, 9.863, 16.342], [9.082, 6.989, 13.862], [5.547, 9.33, 19.001], [5.875, 2.73, 21.148], [8.242, 4.565, 14.382], [0.537, 6.295, 18.984], [4.164, 11.329, 18.14], [1.836, 8.844, 21.717], [5.177, 7.462, 11.86], [0.878, 10.169, 17.21], [6.608, 6.627, 14.617], [1.376, 6.363, 21.681], [7.267, 3.198, 15.202], [1.904, 3.982, 23.004], [7.506, 7.493, 19.483], [5.987, 10.932, 16.375], [0.475, 7.684, 16.816], [0.58, 3.492, 12.054], [9.99, 4.79, 18.859], [3.933, 2.611, 13.557], [10.648, 8.542, 12.506], [5.108, 8.847, 21.58], [7.679, 2.639, 16.758], [8.922, 6.485, 21.922], [5.061, 11.423, 21.567]]}, "notes_on_the_results": {"note": "This is one small cell. Its step scatters from cell to cell by 0.6 to 1.2 V, depending on the layer, so only the mean of many is a prediction. A state's shares are as the DFT code divides it among the atoms, and another division would give other shares. In 25 of the 108 cells in the mean, cutting 3 bonds or fewer would part the two films. The other 83 have a mean shift of −0.36 ± 0.10 V."}, "run_times": ["melt and quench of 2 cells with the learned potential PET-MAD, 64 runs (192 atoms): 2,823 to 6,207 s each on 4 vCPUs (AMD EPYC, Intel Xeon).", "r²SCAN relaxation, 128 runs (192 atoms): 179 to 1,510 s each on 16 vCPUs (AMD EPYC, Intel Xeon).", "HSE06 single point, 4 runs (192 atoms): 663 to 1,367 s each on 16 vCPUs (AMD EPYC, Intel Xeon)."]}